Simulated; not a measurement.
{"formula": "Zn3Mn2O7", "space_group": "Cmc2_1", "property": "a calculation that gave no result", "of": {"calculation": "magnetocrystalline anisotropy", "settings": {"functional": "r2SCAN", "self-consistent": false}}, "method": {"name": "magnetocrystalline anisotropy, for the crystal as relaxed in r²SCAN+U (U = 1.7 eV on Mn)", "program": "dft"}, "notes": ["The remaining notes are on the crystal's structure and ground state.", "In our tests on oxides, the gap in r²SCAN with a U missed measured ones by 0.5 eV on average, and was about as often too wide as too narrow.", "r²SCAN+U can choose the wrong magnetic order, or give one to a crystal that really has none."], "structure": {"cell": {"a": 17.787, "b": 5.039, "c": 5.121}, "sites": [["Zn", "4a", 0, 0.2462, 0], ["Zn", "8b", 0.1976, 0.2408, 0.1025], ["Mn", "8b", 0.1024, 0.2495, 0.545], ["O", "4a", 0, 0.3704, 0.6108], ["O", "8b", 0.0764, 0.0675, 0.2305], ["O", "8b", 0.132, 0.4373, 0.8502], ["O", "8b", 0.202, 0.1371, 0.4875]], "relaxed_in": "r²SCAN+U (U = 1.7 eV on Mn)", "starting_structure": "a calculated one from the Materials Project"}, "ground_state": {"method": "r²SCAN+U", "program": "dft", "energy_above_hull_meV_per_atom": 80, "magnetic_order": "ferromagnetic"}, "notes_on_the_results": {"notes": ["The anisotropy is not settled, since the spins' response to spin–orbit coupling comes out unstable. An unstable response may be the method's fault, or the calculated collinear order may be no minimum."]}, "run_times": {"this_calculation": ["r²SCAN single point with force-theorem magnetic anisotropy, stopped by an error, 3 runs (24 atoms, 72 k-points, spin-polarised): 73 s to 1.9 min each on 16 vCPUs (AMD EPYC), summing to 4.9 min."]}}